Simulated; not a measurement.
{"film": "amorphous In–Ga–Zn oxide (In:Ga:Zn = 4:2:3)", "defect": "two H in an oxygen vacancy", "method": "Plane-wave PAW DFT in VASP 6.6.1, with the potentials In_d, Ga_d_GW, Zn, O and H, at 450 eV, in a periodic amorphous cell of about 72 metal atoms, made self-consistent at the one k-point (¼, ¼, ¼). Each run begins with a rough one in PBEsol, which in a charged cell gives a BRMIX warning, as it starts from neutral atoms. Every run is a single point at a structure that r²SCAN relaxed in our DFT code, in a cell that a learned potential had quenched. A defect's structure is a minimum from a search about one site. It needn't be the lowest there, nor its charge the stable one. The cell has one defect for about 100 O, and a uniform background cancels any charge. Its O are matched to the perfect film's by the least movement, which also names any vacant site, and a distance from the defect is from the nearest of that site and its H. r²SCAN and LAK are meta-GGAs, and HSE06 is a screened hybrid. A quadrupole coupling, as NMR sees it, is C_Q = eQV_zz/h, where V_zz is the largest principal value in size of the electric field gradient at the nucleus, with the atoms at rest and no spin. η is that tensor's asymmetry, from 0 to 1, and near 1 the sign of C_Q means little. Q is 2.85783 for ²H, −25.58 for ¹⁷O, 772 for ¹¹⁵In, 107 for ⁷¹Ga and 122 for ⁶⁷Zn, in mb (Pyykkö, Mol. Phys. 116, 1328, 2018), the last good to 8%. The cores are frozen, so their polarisation is left out. The atoms described are any H, any hydroxyl's O, the nearest metal to any H on metal and, where electrons are trapped, the nearby metal or pair of metals whose spheres gain most s electrons in r²SCAN. Beside an H, those must also match the metals that hold the electrons in our DFT code. If that leaves no O or no metal, the most changed one is added, which is that within 4 Å whose 1s level the defect moves most, up or down. In, Ga and Zn count as bonded to O within 2.65, 2.35 and 2.5 Å, and to H within 2.45, 2.2 and 2.25, and H to O within 1.3.", "film's_making": "The film is modelled by 6 cubic, periodic and stoichiometric cells of 168 atoms, with no surface and no hydrogen of their own. A learned potential cooled each from a melt, at 10 K/ps from 1,900 to 700 K, at no pressure. 2 more of this film's cells were dropped for beginning to crystallise. r²SCAN relaxed the cells to zero pressure, though a cube keeps a shear stress of about 1 GPa, and aged them: it put a vacancy (neutral, and +2) or a proton at each O, or a hydride beside each metal atom, relaxed, undid that and relaxed again, and kept any form that was over 0.04 eV lower with no O–O or metal–metal bond. A wider search can still find lower ones. A sputtered or ALD film isn't made so, and its structure may differ.", "known_errors": "Against PySCF's r²SCAN with all electrons in 11 small molecules, the gradients at In, Ga and Zn were on average 10 to 12% too small with the usual potentials, and 2 to 4% with semicore ones, which free the next s and p shells. With either they were about 4% too small at O, and 3% too large at H. In four cells of amorphous InGaZnO₄, semicore potentials raised In's by 10%, Ga's by 9% and Zn's by 4%. No value here is corrected for that. In five defects' cells with the usual potentials, a cutoff of 600 eV or four k-points moved an element's in r²SCAN by under 1% on average. No larger cell was tried, and no second code has repeated a film.", "lab_check": "Against seven measured couplings of Zn, Ga and O in crystalline oxides and hydroxides, r²SCAN's median miss was 20%, which misses our bar of 15%, LAK's 20% and HSE06's 18%. r²SCAN's were 20 to 26% too small at three Ga, 43% at the one Zn, and up to 17% too large at three O. With semicore potentials, which we tried afterwards, its median miss was 18%. We found none at In or H, or in a film.", "series": "Quadrupole couplings: pairs of H in oxygen vacancies in amorphous In–Ga–Zn oxide (In:Ga:Zn = 4:2:3)", "cell": {"name": "cell 6, site 152", "atoms_with_no_defect": "In32 Ga16 Zn24 O96", "side_Å": 13.03, "film's_density_g/cm³": 6.04}, "charge": "0", "hydrogen_is": "two H on metals", "metals_about_the_vacant_site_in_the_perfect_film": "InGaZn2", "atoms_within_4_Å_of_the_defect_or_described_below,_by_their_numbers_in_this_cell,_xyz_in_Å": "the vacant site: -0.19 -1.15 1.95; H 167: 0.00 0.00 0.00; H 168: -0.48 -1.51 2.03; Ga 45: 0.09 -1.48 0.46; Zn 59: -1.93 -0.41 2.28; Zn 56: 0.02 -3.54 3.20; O 98: -1.85 0.86 -1.34; O 140: -0.77 1.16 2.72; In 10: -0.11 0.54 -2.45; In 26: 1.29 0.53 3.10; O 110: 2.15 0.46 1.25; O 135: 1.82 0.14 -1.76; In 24: 1.85 1.80 -0.31; O 122: -1.16 -2.32 -0.66; O 153: -0.88 -4.18 1.67; O 146: 1.62 -2.50 0.37; O 77: 0.23 -0.50 4.59; O 88: 1.72 -2.72 3.60; O 141: -3.14 -0.72 0.82; O 116: 0.28 2.67 -1.47; O 139: -3.26 -1.56 3.45; In 28: -2.74 -0.97 -1.26; Zn 70: 2.76 -2.85 1.97; O 126: -1.27 -3.60 4.63; O 102: -1.26 -1.14 -3.12; In 15: -1.90 2.86 -1.22; In 8: -2.18 -4.06 0.03; In 1: -1.27 0.73 5.18; O 145: 1.58 3.45 0.97; In 12: -3.17 -3.74 3.90", "nuclei": [{"nucleus": "²H of atom 167", "is": "an H on metal", "neighbours_(and_how_many_O_each_metal_has)": "Ga at 1.56 Å (2 O); nearest O at 2.44 and 2.53 Å", "C_Q_MHz": {"r²SCAN": 0.078, "LAK": 0.081, "HSE06": 0.079}, "η": {"r²SCAN": 0.09, "LAK": 0.09, "HSE06": 0.09}}, {"nucleus": "²H of atom 168", "is": "an H on metal", "neighbours_(and_how_many_O_each_metal_has)": "Ga at 1.67 Å (2 O), Zn at 1.84 Å (3 O); nearest O at 2.73 and 2.77 Å", "C_Q_MHz": {"r²SCAN": 0.049, "LAK": 0.05, "HSE06": 0.05}, "η": {"r²SCAN": 0.54, "LAK": 0.54, "HSE06": 0.56}}, {"nucleus": "¹⁷O of atom 98", "is": "the most changed O within 4 Å", "neighbours_(and_how_many_O_each_metal_has)": "In at 2.00 Å (5 O), In at 2.04 Å (5 O), In at 2.10 Å (5 O)", "from_the_defect_Å": 2.44, "in_the_perfect_film": "In at 2.09 Å (5 O), In at 2.15 Å (5 O), In at 2.21 Å (5 O), Zn at 2.35 Å (4 O)", "moved_from_there_Å": 0.69, "in_the_perfect_film_in_r²SCAN": {"C_Q_MHz": -2.23, "η": 0.84}, "C_Q_MHz": {"r²SCAN": 5.58, "LAK": 5.12, "HSE06": 5.9}, "η": {"r²SCAN": 0.48, "LAK": 0.47, "HSE06": 0.48}}, {"nucleus": "⁷¹Ga of atom 45", "is": "the nearest metal to an H on metal", "neighbours": "O at 1.84 and 1.88 Å; H at 1.56 and 1.67 Å; nearest metal Zn at 2.93 Å", "from_the_defect_Å": 1.55, "in_the_perfect_film": "O at 1.79, 1.82, 1.84 and 1.89 Å; nearest metal Zn at 2.81 Å", "moved_from_there_Å": 1.02, "in_the_perfect_film_in_r²SCAN": {"C_Q_MHz": 16.4, "η": 0.52}, "C_Q_MHz": {"r²SCAN": -21.6, "LAK": -21.4, "HSE06": -22.2}, "η": {"r²SCAN": 0.08, "LAK": 0.08, "HSE06": 0.08}}], "other_atoms_within_4_Å": {"columns": "the atom (and its neighbours), its distance from the defect in Å, C_Q in MHz in the perfect film in r²SCAN, the same here in r²SCAN, LAK and HSE06, and η here in r²SCAN", "rows": ["Zn 59 (3 O and 1 H, was 4 O) 1.84 -33.5 -23.5 -23.8 -24.5 0.46", "Zn 56 (4 O, was 5 O) 2.40 -25.6 30.3 30.9 31.1 0.43", "O 140 (In3Zn) 2.51 2.62 3.88 3.63 4.03 0.64", "In 10 (5 O) 2.51 145 -161 -159 -169 0.67", "In 26 (5 O, was 6 O) 2.52 238 256 253 -269 0.99", "O 110 (In2Zn) 2.53 5.51 4.64 4.35 4.84 0.79", "O 135 (In3) 2.53 -4.41 -4.14 -3.89 -4.39 0.98", "In 24 (5 O) 2.60 139 157 156 166 0.18", "O 122 (In2GaZn) 2.67 -3.31 -2.34 -2.25 -2.42 0.59", "O 153 (InGaZn, was InGa2Zn) 2.73 -3.33 4.48 4.08 4.73 0.22", "O 146 (InGaZn) 2.76 5.86 6.18 5.69 6.44 0.25", "O 77 (In3, was In3Zn) 2.76 -3.07 4.40 4.06 4.65 0.59", "O 88 (InZn3) 2.96 2.16 1.78 1.73 1.80 0.89", "O 141 (In2Zn) 3.03 4.67 4.32 3.91 4.58 0.37", "O 116 (In3Zn) 3.06 1.93 2.28 2.24 -2.36 0.96", "O 139 (In2GaZn, was In2Ga) 3.13 -3.62 2.65 2.53 2.69 0.79", "In 28 (5 O) 3.17 206 -151 -149 -161 0.99", "Zn 70 (4 O) 3.40 -6.1 8.3 8.4 8.6 0.28", "O 126 (In2Zn) 3.43 6.05 5.36 4.90 5.61 0.76", "O 102 (In2Zn2) 3.55 2.47 1.97 -1.79 2.13 0.88", "In 15 (5 O) 3.64 244 230 226 242 0.42", "In 8 (6 O, was 5 O) 3.67 259 354 352 373 0.49", "In 1 (5 O) 3.89 157 237 235 249 0.61", "O 145 (InGaZn) 3.92 4.55 -4.59 -4.26 -4.83 0.70", "In 12 (5 O) 3.97 -204 -201 -198 -214 0.79"]}, "run_times": ["r²SCAN ground state, with core levels and field gradients, in VASP, 2 runs (168 to 169 atoms): 496 to 767 s each on 16 vCPUs (AMD EPYC, Intel Xeon).", "LAK ground state, with core levels and field gradients, in VASP (169 atoms): 1,201 s on 16 vCPUs (AMD EPYC).", "HSE06 ground state, with core levels and field gradients, in VASP (169 atoms): 3,901 s on 16 vCPUs (AMD EPYC)."]}